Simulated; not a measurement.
{"material": "amorphous Ti₅₅Bi₄₅ oxide", "nominal_atomic_percent": {"Bi": 16.22, "O": 63.96, "Ti": 19.82}, "how_its_cells_were_made": "The learned potential PET-MAD-S 1.6 cooled 6 melts of about 99 atoms (starting temperature 3400 to 3800 K) at 75 to 83 K/ps, with its pressure corrected to DFT's, to 45% of their starting temperature, and then to 300 K in a few ps. VASP, in r²SCAN+rVV10 without spin, then relaxed each glass's atoms and volume at 0 K. Springs kept the hot anions from pairing. So fast a quench leaves more disorder than a real glass has, and the composition may really crystallise or unmix.", "cells": 6, "density": {"method": "The volume that VASP's r²SCAN+rVV10 gave after the learned potential's quench.", "known_error": "It was 4% from the measured density (root mean square) in 45 oxide glasses and dense films.", "g_per_cm3": 6.43}, "thermal_conductivity": {"method": "Calculated by the harmonic theory of Allen and Feldman, in r²SCAN+rVV10 without spin, by our plane-wave PAW DFT code. That relaxed each cell's atoms again at its volume, to 0.003 eV/Å, and found its force constants by perturbation theory, at 500 eV and Γ. They were interpolated to 4×4×4 wavevectors, with the long-ranged forces of the Born charges. A mode's diffusivity sums its couplings to the others by the heat flux, and we gave that sum's delta function a Gaussian's standard deviation of 1 to 1.1 meV, which is four spacings of the lower half of the modes. The modes have Bose–Einstein statistics, and the structure is frozen at every temperature. Anharmonicity, the long free paths of sound waves, any electrons' heat and a film's interfaces are left out.", "known_error": "It usually reads low, and it failed its check on films. For about 55 bulk oxide glasses at room temperature, it gave a median 0.8 of the measured value, and 0.65 to 1.1 for eight in ten. About a quarter of those were measured as diffusivities, which we multiplied by our own heat capacities. For 19 oxide and nitride films the median was 0.8 too, but that range was 0.5 to 1.6, and it predicted the changes between one laboratory's films no better than assuming none. In–Zn and In–Ga–Zn oxides read 0.45 to 0.75, and no oxide of Hf or Zr could be checked. Other temperatures are nearly unchecked, and the cold values can be much lower still, as Si₃N₄'s was at 100 K.", "numerical_tests": "In tests on three to fourteen oxide cells each, other k-points, a higher cutoff or HSE06 moved the value at 300 K by under 2%. Twice the atoms moved Al₂O₃'s by 2%, and SiO₂'s by −1 ± 8%. VASP's force constants, with our own sum, agreed within 3% in two cells.", "at_300_k_w_per_m_k": 0.747, "its_standard_error_over_the_cells": 0.03, "by_cell_at_300_k_w_per_m_k": {"1": 0.825, "2": 0.736, "3": 0.792, "4": 0.752, "5": 0.625, "6": 0.753}, "thermal_diffusivity_at_300_k_mm2_per_s": 0.32, "by_temperature_w_per_m_k": {"100 K": 0.345, "150 K": 0.496, "200 K": 0.608, "250 K": 0.689, "300 K": 0.747, "400 K": 0.82, "500 K": 0.86, "600 K": 0.884}}, "minimum_thermal_conductivity": {"method": "Cahill and Pohl's formula, for comparison, with the speeds of sound from Voigt's averages of VASP's r²SCAN+rVV10 elastic constants. For those a learned potential proposed how the ions follow a strain.", "known_error": "For about 75 oxides and nitrides, the value at 300 K was a median 1.0 times the measured one, and 0.7 to 1.6 for eight in ten. Such cells' Young's moduli average about a fifth under the measured ones, so the speeds are probably a tenth low.", "longitudinal_and_transverse_speeds_km_per_s": [4.26, 2.26], "at_300_k_w_per_m_k": 0.78, "at_high_temperature_w_per_m_k": 0.85}, "thermodynamics": {"method": "Our harmonic sums over the same r²SCAN+rVV10 modes of our DFT code, at constant volume.", "known_error": "They weren't checked against measurements. They leave out anharmonicity, expansion, the glass transition and the configurational entropy.", "heat_capacity_j_per_g_k": {"100 K": 0.163, "150 K": 0.236, "200 K": 0.292, "250 K": 0.333, "300 K": 0.362, "400 K": 0.399, "500 K": 0.42, "600 K": 0.433}, "vibrational_entropy_at_300_k_j_per_k_and_mole_of_atoms": 22.3, "zero_point_energy_mev_per_atom": 63.6}, "vibrations": {"method": "Our sums over the same harmonic r²SCAN+rVV10 modes and Allen–Feldman diffusivities of our DFT code, with the cells pooled. A participation ratio is 1 where all atoms share a mode's energy equally.", "known_error": "They weren't checked against measurements. In four cells of various glasses, VASP's wavenumbers agreed within about 5 cm⁻¹ (root mean square). So small a cell describes the lowest band poorly, and overstates a localised mode's participation ratio.", "columns": ["per cent of the modes", "their mean diffusivity in mm²/s", "per cent of the conductivity at 300 K", "their mean participation ratio at Γ", "per cent of the infrared intensity at Γ, by the Born charges of every cell"], "by_wavenumber_per_cm": {"0 to 50": [3.8, 0.455, 7.0, 0.13, 0.3], "50 to 100": [10.4, 0.275, 11.4, 0.17, 1.6], "100 to 150": [8.3, 0.304, 9.8, 0.34, 4.1], "150 to 200": [8.5, 0.342, 11.0, 0.43, 4.6], "200 to 250": [8.8, 0.353, 11.3, 0.41, 6.9], "250 to 300": [8.3, 0.347, 10.1, 0.41, 7.7], "300 to 350": [7.5, 0.336, 8.3, 0.4, 8.5], "350 to 400": [7.4, 0.316, 7.2, 0.37, 10.3], "400 to 450": [7.0, 0.285, 5.8, 0.34, 8.3], "450 to 500": [6.0, 0.263, 4.2, 0.3, 9.9], "500 to 550": [5.4, 0.288, 3.8, 0.28, 12.4], "550 to 600": [4.3, 0.33, 3.1, 0.3, 7.8], "600 to 650": [4.1, 0.331, 2.7, 0.28, 6.6], "650 to 700": [2.8, 0.37, 1.8, 0.27, 4.1], "700 to 750": [2.4, 0.324, 1.2, 0.22, 2.2], "750 to 800": [2.6, 0.222, 0.8, 0.18, 1.9], "800 to 850": [1.5, 0.19, 0.4, 0.12, 1.7], "850 to 900": [0.8, 0.117, 0.1, 0.05, 0.9], "900 to 950": [0.1, 0.076, 0.0, 0.03, 0.1]}}, "dielectric_response": {"method": "Perturbation theory in r²SCAN+rVV10 by our DFT code, on a shifted 2×2×2 mesh, with the ions' part from the harmonic modes at Γ. One soft mode can dominate that part in a cell, so these are medians over every cell.", "known_error": "These weren't themselves checked against measurements. In 356 oxide cells both constants were a median 2% above those of a method in VASP, whose static constant erred by about 25% against measured oxides. That one was 1.6 to 1.8 times too high for five of nine films with much La or Zr, and only 0.4 to 0.6 of the four highest measured constants, those of Nb₂O₅, SrTa₂O₆, LaLuO₃ and a bismuth borate.", "electronic_dielectric_constant": 5.43, "static_dielectric_constant": 33.1, "mean_born_charges_e": {"Bi": 4.46, "O": -2.68, "Ti": 5.02}}, "run_times": ["r²SCAN+rVV10 relaxation, perturbation theory with a field and Allen–Feldman sums in our DFT code, 6 runs (97 to 100 atoms): 605 to 759 s each on 16 vCPUs (AMD EPYC)."]}